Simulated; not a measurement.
{"formula": "Zn4O(AsO4)2", "space_group": "P2_1/c", "property": "point defect", "of": {"defect": "interstitial O"}, "method": {"name": "r²SCAN supercell at one k-point, searched from several starting structures in PBEsol, corrected for its size, and set against HSE06's band edges", "program": "VASP 6.6.1, with our DFT code for the band edges and the permittivity, and pydefect 0.10.1 for the correction", "known_error": "This sort of defect wasn't checked systematically, but donors' levels deeper than 0.1 eV were 0.4 eV from measured ones on average, and anion vacancies' 0.6 eV, and localised holes were up to 0.8 eV too deep; formation energies were 0.5 eV off for Schottky and Frenkel pairs, nearly all in halides, and a like calculation of neutral oxygen vacancies was 0.8 eV off."}, "notes": ["Charges from +2 to −2 were calculated, in a supercell of 120 atoms whose images lie 10.4 Å apart. There, at one mean-value k-point, away from Γ, VASP relaxed 15 defect structures with PBEsol, and then, with r²SCAN, the best at each charge that the defect held. A relaxation stops, often at its first step in the second functional, once it is predicted to gain under 4 meV more in the first or 8 meV in the second, and that gain is counted. One that runs out of steps may have up to 50 meV left. The size correction (after Kumagai and Oba) uses a static permittivity of 8.8 to 14.5 by axis.", "The remaining notes are on the crystal's structure and ground state.", "The gap of an oxide of Zn, Cd, In or tetravalent Sn in r²SCAN is often half the real one."], "caution": "Some of these results are doubtful; see the notes after them.", "structure": {"cell": {"a": 9.798, "b": 8.184, "c": 10.41, "beta": 120.9}, "sites": [["Zn", "4e", 0.0162, 0.1927, 0.0059], ["Zn", "4e", 0.295, 0.7428, 0.9578], ["Zn", "4e", 0.3457, 0.1816, 0.5226], ["Zn", "4e", 0.3986, 0.0207, 0.8453], ["As", "4e", 0.0013, 0.5166, 0.2146], ["As", "4e", 0.3431, 0.5048, 0.7348], ["O", "4e", 0.022, 0.0001, 0.1363], ["O", "4e", 0.055, 0.6572, 0.8867], ["O", "4e", 0.1053, 0.1709, 0.4043], ["O", "4e", 0.1931, 0.5725, 0.2838], ["O", "4e", 0.2604, 0.6631, 0.6154], ["O", "4e", 0.278, 0.1799, 0.1547], ["O", "4e", 0.3246, 0.5244, 0.8869], ["O", "4e", 0.4545, 0.0147, 0.6927], ["O", "4e", 0.4947, 0.1742, 0.0087]], "relaxed_in": "r²SCAN", "starting_structure": "a measured one from the Crystallography Open Database"}, "values": {"host_band_gap_eV": 3.8, "stable_charges": [1, 0, -1, -2], "transition_levels": [{"charges": "+1/0", "above_valence_band_eV": 1.18, "below_conduction_band_eV": 2.63}, {"charges": "0/-1", "above_valence_band_eV": null, "below_conduction_band_eV": null}, {"charges": "-1/-2", "above_valence_band_eV": 2.38, "below_conduction_band_eV": 1.43, "kind": "hole localised at the defect"}], "formation_energy_with_fermi_level_at_valence_band_top_eV": {"+1": 1.75, "0": 2.93, "-1": 4.73, "-2": 7.1}, "formation_energy_with_fermi_level_in_mid_gap_eV": 2.83, "growth_for_these_energies": {"favours_the_defect": "most", "chemical_potentials_from_elements_at_0_K_eV": {"O": -1.1}, "in_equilibrium_with": ["O₂ gas at 1000 K and 1 bar"]}, "opposite_growth": {"chemical_potentials_from_elements_at_0_K_eV": {"O": -1.6}, "in_equilibrium_with": ["solid Zn₃(AsO₄)₂ from the Materials Project", "solid Zn₃As₂O₆ from the Materials Project"], "adds_to_formation_energy_eV": 0.5}, "unpaired_electrons": {"+1": 1, "0": 0, "-1": 1, "-2": 0}, "capture_of_a_carrier": {"charge_before": -1, "captures": "electron", "zero_phonon_line_eV": 1.43, "relaxation_energy_eV": 1.12, "mean_phonon_energy_meV": 59, "huang_rhys_factor": 19.1, "classical_barrier_to_nonradiative_capture_eV": 0.02, "emission_peak_if_radiative_eV": null, "emission_width_at_300_K_eV": null}}, "ground_state": {"method": "r²SCAN", "program": "our DFT code", "energy_above_hull_meV_per_atom": 0, "magnetic_order": "none"}, "notes_on_the_results": {"notes": ["Aligned by the mean electrostatic potential, HSE06's valence-band top lies 0.90 eV below r²SCAN's, and its conduction-band bottom 0.44 eV above r²SCAN's, whose gap is 2.46 eV with the supercell's settings. Unless it is said below, a deep level stays put while those edges move, so its depth changes by that edge's shift.", "The level (0/−1) isn't settled, since if the localised hole comes out too deep, it comes out too near the valence band. The crossing (0/−2) doesn't depend on that, and lies 2.09 eV above the valence-band top. At the level (−1/−2) the hole is localised on a pair of O that were 2.41 Å apart. Its energy is taken from the orbital that it empties, in the distorted cell with that orbital filled, since r²SCAN would spread it out, and moves with the valence-band top from r²SCAN to HSE06.", "At a charge of −2, it has 1 As at 1.80 Å and 2 Zn at 1.99 to 2.10 Å. At a charge of 0, it has 1 O at 1.50 Å. At a charge of +1, with one unpaired electron and 50% of the atoms' spin on one O, it has 1 O at 1.37 Å. At a charge of −1 the defect has the localised hole. It is shared by two O, which close from 2.41 to 2.25 Å and hold 45% and 31% of its orbital. Farther out, one Zn at 4.18 Å moves most, by 0.34 Å.", "From its element at 0 K, whatever else that would form, it costs 1.10 eV less.", "At a charge of −1 the defect can capture an electron from the conduction-band bottom, which frees 1.43 eV. The atoms then move, by 4.6 amu^½ Å in mass-weighted distance, and give 1.12 eV to phonons, so the emission peaks at 0.31 eV. Of that relaxation, 0.34 eV is the correction for the cell's size, mostly for the ions' polarisation beyond it. The motion and its forces are only those within the cell. By the forces that set off that motion, the phonons' mean energy is 59 meV, and so the Huang–Rhys factor is 19. That makes the band 0.60 eV wide at half its height in the cold, and 0.67 eV at 300 K. The two states' parabolas cross 0.02 eV up, which is the classical barrier to capture without light. Any error in HSE06's gap passes into these energies. Stiff modes rule the phonons' mean energy, so the Huang–Rhys factor is a lower bound. By these energies so much of what the capture frees goes to phonons that it would hardly give light, so its peak and width are only for information. In our tests in GaN, this method's emission peaks were 0.15 to 0.9 eV too low.", "By this method a hole also traps itself in the perfect crystal, by 0.85 eV, so no more than the rest of its depth binds it to the defect.", "These numbers aren't settled, and are only for information. Counted from the valence-band top, the runs put the level (0/−1) at 1.80 eV.", "O₂ is taken as no richer than at 1000 K and 1 bar, and all else is at 0 K. With the Fermi level less than 0.25 eV below the conduction-band bottom its energy is below zero, so it would form until it had pushed the Fermi level back.", "The charge −1 is stable by only 0.29 eV, which is within this method's error, so it may not be stable at all. Each charge's spin was chosen at a k-point that splits degenerate levels, and in PBEsol unless another came close there, so a higher one may be the true one. Only its likeliest places were calculated, so a lower one may have been missed. Only the nearest neighbours are listed, so longer bonds may be left out. HSE06 often makes so wide a gap too narrow, by a few tenths of an eV or, in the widest, by over 2 eV, so levels may lie further from one edge or both than is given, and one just inside the true gap may be missed. The edges' error also passes into the formation energies of charged states, and of those with a shallow or localised carrier.", "Another form of this crystal is 1 meV per atom lower, so this one may be unstable to a distortion that this supercell can't hold."]}, "run_times": {"this_property": ["Our DFT code, r²SCAN single point (60 atoms, 16 k-points): 12 s on 16 vCPUs (AMD EPYC).", "Our DFT code, HSE06 single point with band energies (60 atoms, 20 k-points, bands at 1 k-point): 49 min on 32 vCPUs (AMD EPYC).", "Our DFT code, r²SCAN single point with band energies (60 atoms, 36 k-points, bands at 4 k-points): 19 s on 16 vCPUs (AMD EPYC).", "Our DFT code, r²SCAN DFPT Γ-point phonons, permittivity and Born charges with their ground state (60 atoms, 24 k-points, further k-points of its own for the field's response): 12 min on 16 vCPUs (AMD EPYC).", "pydefect, finite-size charge corrections, 20 runs: 2 to 7 s each on 4 vCPUs (AMD EPYC), summing to 61 s.", "Its runs, timed or not, include those on the perfect crystal, and any on an element, but not those behind its hull of competing phases."]}}